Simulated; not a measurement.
{"formula": "Ba5Sb2OSe", "space_group": "P4/mmm", "property": "Seebeck coefficient against doping and temperature", "of": {"carriers": "holes"}, "method": {"name": "Boltzmann equation at a constant relaxation time, on HSE06's bands with spin–orbit coupling", "program": "The DFT code and BoltzTraP2 26.3.1", "known_error": "In our tests on 16 doped crystals with gaps under 1 eV in r²SCAN, it missed 66 measured coefficients by 20 μV/K in the median, and nine in ten by under 70. Our tests had bands that were fitted to HSE06's levels at fewer k-points. Our checks add no k-points between the lines that a note describes, so a value can occasionally be off by several times what they show, above all where many bands cross near an edge, as in a supercell."}, "notes": ["Each mass is that of one parabolic band with as many holes and the same conductivity or Seebeck coefficient.", "While one sign of carrier conducts, the coefficient depends on how the relaxation time changes with energy, and not on its length. The second set of values has scattering in proportion to the density of states, which in doped crystals missed measurements by more, nearly always falling short, and sometimes had the wrong sign.", "Doping only moves the Fermi level in the static crystal's bands, which is crude at 10²¹ per cm³. Phonon drag and polarons are left out, and whether the crystal can be so doped or so heated isn't calculated.", "The remaining notes are on the crystal's structure and ground state.", "Without spin–orbit coupling, a narrow gap in r²SCAN+rVV10 of a compound of Sb, Te, Hg or Tl can be too wide as well as too narrow.", "With spin–orbit coupling a gap in r²SCAN+rVV10 is usually too narrow, so it needn't be nearer the real one than the gap without."], "caution": "Some of these results are doubtful; see the notes after them.", "structure": {"cell": {"a": 5.152, "c": 12.444}, "sites": [["Ba", "1a", 0, 0, 0], ["Ba", "2e", 0, 0.5, 0.5], ["Ba", "2h", 0.5, 0.5, 0.2518], ["Sb", "2g", 0, 0, 0.2925], ["O", "1d", 0.5, 0.5, 0.5], ["Se", "1c", 0.5, 0.5, 0]], "relaxed_in": "r²SCAN+rVV10", "starting_structure": "a calculated one from the Alexandria database"}, "values": {"net_doping_per_cm3": [1e+18, 1e+19, 1e+20, 1e+21], "seebeck_coefficient_microvolt_per_K": {"300 K": [381, 192, 44, null], "600 K": [462, 266, 95, 46], "900 K": [505, 321, 146, 66]}, "seebeck_coefficient_with_scattering_by_density_of_states_microvolt_per_K": {"300 K": [325, 147, 18, null], "600 K": [414, 221, 45, -2], "900 K": [446, 264, 78, -11]}, "seebeck_coefficient_by_axis_microvolt_per_K": {"a": {"300 K": [382, 194, 44, null], "600 K": [462, 266, 92, 43], "900 K": [503, 317, 139, 61]}, "c": {"300 K": [327, 136, 92, null], "600 K": [479, 298, 251, 66], "900 K": [595, 459, 304, 95]}}, "conductivity_over_relaxation_time_1e18_per_ohm_m_s": {"300 K": [0.099, 0.95, 7.0, null], "600 K": [0.082, 0.8, 6.2, 28], "900 K": [0.068, 0.65, 5.4, 26]}, "conductivity_over_relaxation_time_by_axis_1e18_per_ohm_m_s": {"a": {"300 K": [0.14, 1.4, 10, null], "600 K": [0.12, 1.2, 9.1, 35], "900 K": [0.099, 0.95, 7.7, 33]}, "c": {"300 K": [0.0075, 0.06, 0.22, null], "600 K": [0.0047, 0.043, 0.42, 14], "900 K": [0.0057, 0.055, 0.66, 13]}}, "undoped_seebeck_coefficient_microvolt_per_K": {"600 K": -23, "900 K": -38}, "undoped_seebeck_coefficient_with_scattering_by_density_of_states_microvolt_per_K": {"600 K": -193, "900 K": -128}, "undoped_seebeck_coefficient_by_axis_microvolt_per_K": {"a": {"600 K": 26, "900 K": -4}, "c": {"600 K": -704, "900 K": -458}}, "undoped_conductivity_over_relaxation_time_1e18_per_ohm_m_s": {"600 K": 0.00034, "900 K": 0.012}, "undoped_conductivity_over_relaxation_time_by_axis_1e18_per_ohm_m_s": {"a": {"600 K": 0.00048, "900 K": 0.017}, "c": {"600 K": 6.8e-05, "900 K": 0.0027}}, "undoped_carriers_of_each_sign_per_cm3": {"600 K": 2000000000000000.0, "900 K": 8.6e+16}, "fermi_level_below_the_valence_band_top_eV": {"300 K": [-0.05, 0.02, 0.17, null], "600 K": [-0.16, -0.03, 0.15, 0.49], "900 K": [-0.29, -0.11, 0.11, 0.47]}, "conductivity_mass_in_electron_masses": {"300 K": [0.28, 0.3, 0.4, null], "600 K": [0.34, 0.35, 0.45, 1.0], "900 K": [0.42, 0.43, 0.53, 1.1]}, "seebeck_mass_in_electron_masses": {"300 K": [0.42, 0.42, 0.32, null], "600 K": [0.39, 0.39, 0.37, 0.78], "900 K": [0.4, 0.4, 0.42, 0.76]}, "highest_power_factor_over_relaxation_time_1e10_W_per_m_K2_s": {"300 K": 3.7, "600 K": 7.2, "900 K": 12}, "doping_at_that_power_factor_per_cm3": {"300 K": 2e+19, "600 K": 3e+19, "900 K": 7e+20}, "seebeck_coefficient_at_that_power_factor_microvolt_per_K": {"300 K": 155, "600 K": 171, "900 K": 77}, "with_a_coefficient_of_at_least_100_microvolt_per_K": {"highest_power_factor_over_relaxation_time_1e10_W_per_m_K2_s": {"900 K": 11}, "doping_at_that_power_factor_per_cm3": {"900 K": 9e+19}, "seebeck_coefficient_at_that_power_factor_microvolt_per_K": {"900 K": 155}}, "gap_of_these_bands_eV": 0.94}, "ground_state": {"method": "r²SCAN+rVV10", "program": "dft", "energy_above_hull_meV_per_atom": 51, "magnetic_order": "none"}, "notes_on_the_results": {"notes": ["HSE06's levels were calculated at every k-point. A rough fit to them, from r²SCAN's bands, served only to choose the first of those k-points.", "The bands have a gap of 0.94 eV, against a gap of 0.72 eV in r²SCAN with spin–orbit coupling.", "The sums count the calculated bands' states within 1.2 eV of the band edges, with BoltzTraP2's limit on the Fermi function's argument (fd._FD_XMAX) set to 60. For the second set, our script finds the mean squared velocity at each energy in bins of 0.005 meV, on up to eight randomly shifted k-meshes.", "BoltzTraP2 interpolated the bands from 130 k-points that symmetry leaves distinct, and misses further points near the edges by about 1 meV. The crystal's lattice planes lie up to 12.4 Å apart, so each k-point near a band edge was put on a line of 12 across the zone, at right angles to those planes. As a check, the sums were repeated with lines of half as many, and with a Fourier series that is smoother from one line to the next, each time with other random shifts. That changes the given tables of Seebeck coefficients and conductivities by 2% or less, with a coefficient's size taken as at least 86 μV/K and at most 500.", "The undoped crystal's own electrons and holes change the coefficient by 10 μV/K or more up to 10¹⁸ per cm³ at 900 K, and the second set's often at heavier doping and lower temperature too. Those values hang on the gap, and on giving electrons and holes the same relaxation time.", "The undoped values hang on the gap, and the coefficient above all on the assumption that electrons and holes have the same relaxation time. At 600 and 900 K they hold only for a perfect crystal, since a real one's defects can outnumber so few carriers. At 300 K so few carriers cross the gap that they aren't given.", "A null Seebeck coefficient at one doping is where the Fermi level would lie over 0.5 eV beyond the gap, which wasn't calculated.", "The values without an axis are for grains of all orientations side by side. It can conduct under 5% as well along c as it does at best, so the coefficient there is of little use, and a few carriers of the other sign can set it.", "The highest power factor is sought among the dopings of 10¹⁷ to 10²¹ per cm³ that give the coefficient the carriers' own sign, and leave the Fermi level within 0.5 eV of the gap. At 900 K its coefficient is under 100 μV/K in size, so the carriers' own conduction of heat would leave a poor thermoelectric."]}, "run_times": {"this_property": ["r²SCAN single point, 2 runs (9 atoms): 10 s (32 k-points) and 11 s (147 k-points) on 4 vCPUs (AMD EPYC).", "r²SCAN single point with band energies, 2 runs (9 atoms, 72 k-points): 11 s (bands at 3 k-points) and 23 s (bands at 63 k-points) on 4 vCPUs (AMD EPYC).", "r²SCAN+SOC single point with band energies, 4 runs (9 atoms, 64 k-points): from 11 s (bands at 6 k-points) to 30 s (bands at 48 k-points) on 16 vCPUs (Intel Xeon), summing to 78 s.", "Gaussian-process model of a hybrid's correction to the bands, 4 runs: 1 to 2 s each on 4 vCPUs (Intel Xeon), summing to 6 s.", "HSE06+SOC single point with band energies, 3 runs (9 atoms, 16 k-points, light settings): from 84 s (bands at 12 k-points) to 1.9 min (bands at 18 k-points) on 16 vCPUs (Intel Xeon), summing to 5.1 min.", "HSE06+SOC single point with band energies, 2 runs (9 atoms, 16 k-points, light settings): 5.7 min (bands at 45 k-points) and 32 min (bands at 109 k-points) on 16 vCPUs (Intel Xeon).", "BoltzTraP2, band interpolation and Boltzmann transport, 3 runs (9 atoms, 13 bands): from 11 s (97 irreducible k-points) to 21 s (130 irreducible k-points) on 4 vCPUs (Intel Xeon), summing to 52 s.", "Together these used 12 vCPU-hours."]}}